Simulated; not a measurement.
{"formula": "RbSrLaBr6", "space_group": "P-31c", "property": "Bader charges", "method": {"name": "r²SCAN+rVV10, with Bader's analysis of the density", "program": "our DFT code", "known_error": "In our tests on over 100 crystals, our DFT code's and VASP's mean charges of an element differed by 0.01 e in the median, and by about 0.3 e at most, in perchlorates, where our DFT code's match a calculation with all the electrons."}, "notes": ["A Bader charge is not an oxidation state: in a salt it's usually smaller, and in an alloy it also counts how the atoms share the space.", "Our own script averages the atoms' charges, and gives any maximum of the density on a bond between two like atoms of a non-metal or metalloid to those atoms.", "The remaining notes are on the crystal's structure and ground state.", "The gap of a halide in r²SCAN+rVV10 is typically 25 to 35% too narrow, by our tests."], "structure": {"cell": {"a": 7.827, "c": 13.761}, "sites": [["Rb", "2b", 0, 0, 0], ["Sr", "2c", "1/3", "2/3", 0.25], ["La", "2d", "2/3", "1/3", 0.25], ["Br", "12i", 0.0088, 0.3749, 0.6282]], "relaxed_in": "r²SCAN+rVV10", "starting_structure": "a calculated one from the Alexandria database"}, "values": {"mean_charges_e": {"Rb": 0.87, "Sr": 1.59, "La": 2.03, "Br": -0.75}, "mean_basin_volumes_Å3": {"Rb": 29.8, "Sr": 19.6, "La": 21.8, "Br": 46.2}}, "ground_state": {"method": "r²SCAN+rVV10", "program": "our DFT code", "energy_above_hull_meV_per_atom": 79, "magnetic_order": "none"}, "notes_on_the_results": {"notes": ["The basins leave out 5% of the cell, where the density is under 0.001 electrons per bohr³."]}, "run_times": {"this_property": ["Our DFT code, r²SCAN+rVV10 single point with Bader charges (18 atoms, 75 k-points): 21 s on 16 vCPUs (Intel Xeon)."]}}